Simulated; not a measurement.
{"film": "amorphous In–Ga–Zn oxide (In:Ga:Zn = 1:1:2)", "defect": "one added H", "series": "Added H atoms in amorphous In–Ga–Zn oxide (In:Ga:Zn = 1:1:2), from site to site", "method": "Plane-wave PAW DFT in our DFT code, at the one k-point (¼, ¼, ¼) and at the film's own fixed lattice. r²SCAN found the structures, with the middle of a smooth cutoff at 330 eV in the searches and then at 540 eV. HSE06, DD-PBE0 and HISS are single points at those structures, at 510 eV. DD-PBE0 has 1/ε∞ = 0.28 of exact exchange, by the film's calculated ε∞, and HISS is a double range-separated hybrid. An even number of electrons was relaxed without spin, and then tested for a lower magnetic state in r²SCAN, but in the hybrids only at saddles with a narrow gap. \"HSE06, relaxed\" is no single point, but has each structure converged again in HSE06. At each charge DFT relaxed starting structures about the site, and for a full shell that stayed there a learned potential proposed more. The lowest form at the site was taken, which needn't be the lowest in the cell. Where hops were searched, it then settled, step by step, into any lower minimum that it reaches with its electrons kept, either over less than 0.2 eV or, if that minimum is no hop away, by a way no higher than its lowest hop. Values are for the settled form unless they say otherwise. H was searched throughout one sphere, of radius 3.5 Å about an O, so its forms lie at different places. At +1 it's a hydroxyl. At −1 it was searched as H⁻ on metal, and separately as a hydroxyl beside two electrons that metals trap within 4.2 Å of the H, and a level takes the lower of those in each method unless it says otherwise. That second search mostly began by drawing two metals together as the O between them made way. It had no learned potential, hops or settling, so how fast its form arises is unknown, and charge 0 wasn't started from it. A formation energy has the Fermi level at the conduction edge, counts O from ½O₂ and H from ½H₂ at rest, and has Kumagai and Oba's correction for a charge's images. A level (q/q′) is the Fermi level at which those charges tie. Levels are counted from the same method's conduction edge in the perfect cell, with its atoms at rest, so a negative one is in the gap and a positive one in the band. That edge is at Γ, from a 2×2×2 mesh. Electrons that spread over more than a quarter of the atoms are the band's, and give no value. Atoms' shares and charges, lengths and harmonic wavenumbers are r²SCAN's. A free energy adds the ideal gas and three modes for each atom that comes or goes, and no other change in the film's vibrations or edges. To see whether the glass itself had relaxed, each full shell's form was undone, with any missing O put back in the best of up to 25 holes. A form one hop away wasn't, and may include such a gain. It's the end of one of the lowest few hops, and others may end lower. In, Ga and Zn count as bonded to O within 2.65, 2.35 and 2.5 Å, and to H within 2.45, 2.2 and 2.25. A bond to O is broken or made if it passes that by 0.15 Å on both sides. Coordinates are in Å from the O, the vacant site, the H or the middle of two H.", "film's_making": "The film is modelled by 8 cubic, periodic and stoichiometric cells of 162 atoms, with no surface and no hydrogen of their own. A learned potential cooled each from a melt, at 30 K/ps from 1,900 to 700 K, at no pressure. Most compositions were cooled more slowly, but those like this one then tend to crystallise. r²SCAN relaxed the cells to zero pressure, though a cube keeps a shear stress of about 1 GPa, and aged them: it put a vacancy (neutral, and +2) or a proton at each O, or a hydride beside each metal atom, relaxed, undid that and relaxed again, and kept any form that was over 0.04 eV lower with no O–O or metal–metal bond. A wider search can still find lower ones. A sputtered or ALD film isn't made so, and its structure may differ.", "known_errors": "At 34 sites r²SCAN's search was repeated with twice the effort and another seed. Of their 60 forms, 49 kept their energy within 0.05 eV. Seven came out lower, by up to 0.4 eV (about 30% of r²SCAN's gap), and four higher, by up to 0.75. Forms in five compositions were relaxed again in cells eight times as large, in r²SCAN at the lower cutoff and with no new search. Some bare vacancies then gave their electrons to the band, and fell by 0.4 to 1.5 eV (30% of r²SCAN's gap or more), so the small cell can hold forms that a film wouldn't. They were all three neutral ones whose filled level lay within 0.3 eV of the conduction edge, three of 13 from there to 0.7, and seven of nine at +1 within 0.6, but none of 13 deeper forms. With electrons kept at the defect, 39 levels moved by 0.05 eV (root mean square; 4% of that gap), and 81 formation energies by 0.06, but 20 others, in which more than five atoms move over 0.5 Å, by 0.18 (15%). At the same structures, 16 r²SCAN levels differed in VASP by 0.04 eV, and 40 formation energies by 0.07 (root mean squares; 3 and 5% of the gap). From each method's conduction edge, 29 levels lay on average 0.57 eV higher in r²SCAN than in the RPA with G₀W₀'s edge, and 0.40 higher in HSE06 (19 and 14% of G₀W₀'s gap). DD-PBE0's and HISS's differed from the RPA's by 2 and 5% of it (root mean squares), though their gaps are 17% wider. Those tests were made before the hydroxyl was searched at −1. With about twice the starts its energy stayed within 0.05 eV at 17 of 24 sites, fell at six, by up to 0.3 eV (about 25% of r²SCAN's gap), and rose at one, by 0.4. A site then also starts from the whole cell's other minima, which lowered about one in eight, by a median of 0.3 eV and up to 1.2. Others may be missed by as much. In cells eight times as large, 20 forms with two electrons trapped beside one H were relaxed again too. Five of the nine whose filled level lay over r²SCAN's conduction edge or within 0.3 eV of it gave them to the band, but none of 11 deeper ones. With their electrons kept, their levels moved by 0.05 eV (root mean square; 3% of r²SCAN's gap). With the hydroxyl, 13 r²SCAN levels differed in VASP by 0.02 eV (2% of the gap), and 11 lay on average 0.57 eV over the RPA's, HSE06's 0.36 over, DD-PBE0's 0.04 under and HISS's 0.06 over (19, 12, 1 and 2% of G₀W₀'s gap). The correction for images puts its whole charge at the H, which by a model of two point charges lowers its level by about 0.02 eV.", "lab_check": "We found no measured thermodynamic level or formation energy of this defect in an amorphous film, so those and their trends with composition are unchecked. r²SCAN and HSE06 make H a shallow donor in crystalline ZnO, In₂O₃ and β-Ga₂O₃, as H or muonium is observed to be, while DD-PBE0 and HISS put its (+1/−1) level 0.3 eV under β-Ga₂O₃'s conduction edge. In dense amorphous InGaZnO₄ each method makes the lowest H⁺ stabler than the lowest H⁻ up to the conduction edge, in all eight cells, and in HSE06 no neutral atom was stable at any of 58 sites, as measured carriers and muons imply. A hydroxyl beside two trapped electrons, which was searched after that check, is stabler than the cell's lowest H⁺ at the edge in one of them in DD-PBE0 and HISS, and in none in r²SCAN or HSE06. With no bar set, H⁻'s filled level there (at the 50 or so sites where it stood out from the valence band) was on average 27% shallower in HSE06 than a measured state that grows with H but may be OH's, and 3 to 6% deeper in HISS and DD-PBE0. Five of hydrogen's harmonic wavenumbers in crystalline ZnO and In₂O₃ were 5.3% from measured ones in r²SCAN (root mean square, with the stretches' anharmonicity taken out), which just misses our bar of 5%. HSE06's gap of amorphous InGaZnO₄ is 21% under measured ones, and DD-PBE0's and HISS's are 8 to 9% over.", "cell": {"atoms": "In18 Ga18 Zn36 O90", "side_Å": 12.73, "film's_density_g/cm³": 5.67}, "site": "cell 4, site 85, an O that was chosen at random, apart from its cell's others", "cell's_gap_eV": {"r²SCAN": 1.33, "HSE06": 2.48, "DD-PBE0": 3.46, "HISS": 3.37, "HSE06, relaxed": 2.56}, "calculated_static_permittivity_in_the_correction": 11.5, "charges": [{"charge": "+1", "starting_structures": "55, of which 8 went to another place or bonding", "hydrogen_is": "a hydroxyl", "hydrogen": [{"nearest_O_Å": 0.97, "next_O_Å": 2.63, "between_those_O_Å": 3.48, "nearest_O's_metals": "Zn at 2.01 Å (4 O), Zn at 2.08 Å (5 O), In at 2.36 Å (6 O)", "Bader_charge_e": 0.58}], "from_the_chosen_site_Å": 2.75, "film's_change": {"furthest_move": "Zn by 0.32 Å"}, "atoms_within_3.5_Å_xyz": "H 0.00 0.00 0.00; O 0.12 0.96 0.07; Zn 1.94 1.09 0.91; O 1.17 -2.36 -0.02; Zn -0.96 1.90 1.57; O -1.85 0.66 -2.11; Zn -2.79 -0.36 -0.87; In -0.51 2.30 -1.77; O -0.76 0.41 2.90; In -0.60 -0.57 -3.33; O 2.80 1.86 -0.72; O 0.78 1.09 -3.17", "H's_wavenumbers_cm⁻¹": [3682, 803, 690], "formation_energy_eV": {"r²SCAN": -0.76, "HSE06": -0.56, "DD-PBE0": -0.16, "HISS": -0.25, "HSE06, relaxed": -0.52}, "of_which_the_images'_correction_in_r²SCAN_eV": 0.14}, {"charge": "0", "searched_without": "any start from the hydroxyl beside trapped electrons, which with one electron may be a form too, and the lowest", "starting_structures": "2, of which 2 gave electrons to the conduction band", "no_form": "r²SCAN found none here, and the hybrids weren't tried."}, {"charge": "−1", "searched_as": "H⁻ on metal", "starting_structures": "45, of which 4 went to another place or bonding and 2 gave electrons to the conduction band", "hydrogen_is": "H on metal", "hydrogen": [{"nearest_O_Å": 2.462, "its_metals": "Zn at 1.67 Å (3 O), Zn at 1.86 Å (5 O), In at 2.15 Å (4 O)", "Bader_charge_e": -0.46}], "from_the_chosen_site_Å": 4.25, "film's_change": {"furthest_move": "Zn by 0.32 Å"}, "atoms_within_3.5_Å_xyz": "H 0.00 0.00 0.00; Zn -0.59 -0.40 -1.51; Zn 1.01 1.50 0.43; In -1.79 0.42 1.13; O 1.16 0.26 2.15; O -2.10 1.03 -0.89; O 2.13 1.01 -1.07; O -1.30 -1.56 1.61; Zn 0.64 -1.61 2.12; O -0.97 2.23 1.64; O -1.46 -2.07 -1.49; O 0.04 0.43 -3.13; O 0.14 3.00 -1.17", "H's_wavenumbers_cm⁻¹": [1464, 939, 758], "highest_filled_Kohn–Sham_level_with_over_8%_on_H,_where_near_or_over_the_valence_edge_eV": {"r²SCAN": -0.91, "HSE06": -1.9, "DD-PBE0": -2.86, "HISS": -2.71, "HSE06, relaxed": -1.96}, "formation_energy_eV": {"r²SCAN": 0.81, "HSE06": 0.62, "DD-PBE0": 0.18, "HISS": 0.21, "HSE06, relaxed": 0.58}, "of_which_the_images'_correction_in_r²SCAN_eV": 0.13, "to_add_for_a_free_energy_eV": {"for its H, against 0.05 bar of H₂": {"100 °C": 0.31, "250 °C": 0.43}}}, {"charge": "−1", "searched_as": "a hydroxyl beside two trapped electrons", "starting_structures": "95, of which 35 gave electrons to the conduction band, 6 trapped their charge elsewhere in the film and 3 went to another place or bonding", "hydrogen_is": "a hydroxyl", "hydrogen": [{"nearest_O_Å": 0.969, "next_O_Å": 2.38, "between_those_O_Å": 2.81, "nearest_O's_metals": "Zn at 1.99 Å (4 O), Zn at 2.19 Å (5 O), In at 2.28 Å (6 O)", "Bader_charge_e": 0.58}], "trapped_electrons": {"of_the_highest_filled_level": "Ga with 3 O has 16% (and gains 0.63 e), Zn with 3 O has 15% (and gains 0.38 e), Zn with 3 O has 9% (and gains 0.18 e)", "closest_of_those_metals": "Ga–Zn at 2.57 Å, against 3.12 in the perfect film"}, "from_the_chosen_site_Å": 2.95, "film's_change": {"furthest_move": "O by 1.80 Å", "move_over_0.5_Å": "5 O and 2 Zn", "bonds_broken": "2 Ga–O and 1 Zn–O", "bonds_made": "1 In–O, 1 Ga–O and 2 Zn–O"}, "atoms_within_3.5_Å_xyz": "H 0.00 0.00 0.00; O 0.27 0.93 0.00; O -1.85 -0.16 1.49; Zn 1.84 0.99 1.24; Zn -1.18 1.63 1.49; In -0.77 2.00 -1.72; O -2.05 0.28 -1.88; Zn -2.72 -0.58 -0.27; O 0.90 -2.67 0.04; O 0.51 0.75 -3.09; Zn 2.27 0.35 -2.32; O 3.02 -0.56 1.45; O -1.96 2.83 -0.03; In -0.93 -0.91 -3.24", "H's_wavenumbers_cm⁻¹": [3692, 931, 600], "trapped_electrons'_Kohn–Sham_level_eV": {"r²SCAN": -0.36, "HSE06": -1.04, "DD-PBE0": -1.93, "HISS": -1.62, "HSE06, relaxed": -1.06}, "formation_energy_eV": {"r²SCAN": 0.29, "HSE06": 0.05, "DD-PBE0": -0.37, "HISS": -0.29, "HSE06, relaxed": 0.0}, "of_which_the_images'_correction_in_r²SCAN_eV": 0.09, "relaxed_at_+1,_in_r²SCAN_at_the_lower_cutoff": {"over_the_form_given_at_+1_eV": 0.04, "film's_furthest_atom_from_its_first_place_Å": 1.62}}], "level_(+1/−1)_from_the_conduction_edge_eV": {"r²SCAN": 0.53, "HSE06": 0.3, "DD-PBE0": -0.11, "HISS": -0.02, "HSE06, relaxed": 0.26}, "that_level_with_each_form_at_−1_eV": {"searched as H⁻ on metal": {"r²SCAN": 0.79, "HSE06": 0.59, "DD-PBE0": 0.17, "HISS": 0.23, "HSE06, relaxed": 0.55}, "searched as a hydroxyl beside two trapped electrons": {"r²SCAN": 0.53, "HSE06": 0.3, "DD-PBE0": -0.11, "HISS": -0.02, "HSE06, relaxed": 0.26}}, "stable_charge_at_the_conduction_edge,_before_any_hop": {"r²SCAN": "+1", "HSE06": "+1", "DD-PBE0": "−1", "HISS": "−1", "HSE06, relaxed": "+1"}, "those_methods_agree_on_it": false, "notes": ["In the first form at −1, it settled outside the places or the bonding that were searched, and the values are for where it went.", "In the second form at −1, the film doesn't go back once the defect is undone, but in r²SCAN stays 0.24 eV over where it began."], "note_on_the_runs": "A run of rough relaxations has up to four, with the time of all and the steps of the longest.", "run_times": ["rough r²SCAN relaxations of a search, in our DFT code, 31 runs (162 to 163 atoms): 48 to 464 s each on 8 vCPUs (AMD EPYC).", "relaxations with a learned potential, and not DFT, 2 runs (163 atoms): 4 s each on one shared H100.", "r²SCAN relaxation and single point, in our DFT code, 4 runs (162 to 163 atoms): 186 to 641 s each on 8 vCPUs (AMD EPYC, Intel Xeon).", "single points in HSE06, DD-PBE0, HISS, with the search for lower states, in our DFT code, 3 runs (162 to 163 atoms): 41 to 44 s each on one H200.", "HSE06 relaxation and single point, in our DFT code, 3 runs (162 to 163 atoms): 19 to 25 s each on one H200.", "r²SCAN force constants by finite differences, in our DFT code, 3 runs (163 atoms): 246 to 722 s each on 8 vCPUs (AMD EPYC, Intel Xeon).", "the molecule H₂ in each method, in our DFT code (2 atoms): 43 s on one H200.", "rough r²SCAN relaxations of a search, in our DFT code, 26 runs (162 to 163 atoms): 173 to 2,000 s each on 4 vCPUs (AMD EPYC, Intel Xeon).", "single points in HSE06, DD-PBE0, HISS, with the search for lower states, in our DFT code (163 atoms): 49 s on one H100.", "HSE06 relaxation and single point, in our DFT code (163 atoms): 29 s on one H100.", "rough r²SCAN relaxations of a search, in our DFT code (162 atoms): 8 s on one H200.", "r²SCAN relaxation and single point, in our DFT code (162 atoms): 12 s on one H200.", "single points in r²SCAN, HSE06, DD-PBE0, HISS, with the search for lower states, in our DFT code (162 atoms): 126 s on one H200.", "single points in HSE06, with the search for lower states, in our DFT code (162 atoms): 39 s on one H200."]}